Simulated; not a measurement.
{"formula": "Ba2CuUO6", "space_group": "I4/m", "property": "band gap", "method": {"name": "HSE06, without phonons or spin–orbit coupling, but for the values that name the coupling", "program": "dft", "known_error": "In our tests on nine magnetic oxides of copper, HSE06's gap was always wider than the measured one, by 1.4 eV on average."}, "notes": ["Whether the gap is direct is judged in the zone of the magnetic cell, which is twice as large as the crystal's primitive cell and folds its bands.", "Excitations within a partly filled d shell can absorb light far below this gap.", "That is with the moments along c, and is only an estimate, since a magnet's band edges may be other states in the two methods.", "The remaining notes are on the crystal's structure and ground state.", "r²SCAN can choose the wrong magnetic order, or give one to a crystal that really has none."], "structure": {"cell": {"a": 5.753, "c": 8.983}, "sites": [["Ba", "4d", 0, 0.5, 0.25], ["Cu", "2a", 0, 0, 0], ["U", "2b", 0, 0, 0.5], ["O", "4e", 0, 0, 0.2745], ["O", "8h", 0.221, 0.2632, 0]], "relaxed_in": "r²SCAN", "starting_structure": "a calculated one from the Materials Project"}, "values": {"band_gap_eV": 3.16, "gap_type": "direct", "least_direct_gap_eV": 3.16, "band_gap_with_spin_orbit_eV": 3.04, "sizes_of_the_largest_moments_within_atomic_spheres_μB": {"Cu": 0.74}}, "ground_state": {"method": "r²SCAN", "program": "dft", "energy_above_hull_meV_per_atom": 21, "band_gap_eV": 1.28, "band_gap_with_spin_orbit_eV": 1.16, "magnetic_order": "antiferromagnetic"}, "notes_on_the_results": {"notes": ["The gap with spin–orbit coupling is HSE06's, less the 0.12 eV that the coupling takes from the gap in r²SCAN on this structure."]}, "run_times": {"this_property": ["HSE06 single point with band energies (20 atoms, 30 k-points, bands at 6 k-points, spin-polarised): 6.5 min on 16 vCPUs (AMD EPYC)."]}}